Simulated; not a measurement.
{"formula": "MnPt9Al2", "space_group": "P4/mmm", "property": "orbital make-up of the electronic states", "method": {"name": "r²SCAN, with Löwdin's projections of the states", "program": "our DFT code", "known_error": "In our tests on 61 crystals, our DFT code and VASP agreed within 0.05 eV on a centre and 1 point on a share nine times in ten, but another choice of orbitals often changes a share by 10 to 60% of itself, and typically moves a centre by 0.1 eV, or by 0.3 for an early metal's d and 0.7 for a metal's p."}, "notes": ["Our DFT code projects the states on free atoms' orbitals, made orthogonal by Löwdin's method, and our own script averages over energy, so counts and shares are approximate.", "A shell's centre is the mean energy of the middle 80% of its filled states, over all its element's atoms, and its marks are the means around their 10% and 90% points. Its count includes its share of the bonds, so a formally empty shell has one too.", "Energies are from the Fermi level, and states are counted down to −12 eV, or −17 for Al 3p. A shell may have gaps between its marks, so its centre is a mean and needn't be a level. Weight in a distant band can pull a mark far out, and the centre too.", "Densities of states are of both spins, and are converged to about 5%, except beside narrow peaks and in dips. Those at the Fermi level are averaged over about 0.1 eV, so beside a steep edge they take in its tail.", "The rest of the states lies in shells that aren't named, such as most elements' outer s, or in no orbital, as between the atoms. Most metals' empty p shells aren't projected on, so their neighbours' counts and shares take in part of that weight.", "These states are calculated without spin–orbit coupling, which would split Pt 5d.", "The remaining notes are on the crystal's structure and ground state.", "r²SCAN can give a metal moments that are too large, or that the real one lacks, and can choose the wrong order."], "caution": "The crystal's structure or ground state is in some doubt; see the notes after the results.", "values": {"filled_shells": {"Mn 3d": {"electrons_per_atom": 5.5, "centre_eV": -2.87, "lower_mark_eV": -5.2, "upper_mark_eV": -1.0}, "Pt 5d": {"electrons_per_atom": 9.0, "centre_eV": -3.59, "lower_mark_eV": -6.2, "upper_mark_eV": -1.1}, "Al 3p": {"electrons_per_atom": 2.1, "centre_eV": -5.07, "lower_mark_eV": -8.0, "upper_mark_eV": -1.6}}, "states_at_the_fermi_level_per_eV_per_atom": 0.77, "mean_states_per_eV_per_atom_in_ranges_from_the_fermi_level": {"−1.5 to 0 eV": 0.84, "−0.3 to 0 eV": 0.74, "0 to 0.3 eV": 0.65, "0 to 1.5 eV": 0.28}, "shares_at_the_fermi_level_percent": {"Pt 5d": 81, "Mn 3d": 3, "Al 3p": 2, "the rest": 13}, "states_at_the_fermi_level_per_eV_per_atom_of_its_element": {"Mn 3d": 0.32, "Pt 5d": 0.83, "Al 3p": 0.1}}, "structure": {"cell": {"a": 3.899, "c": 11.682}, "sites": [["Mn", "1a", 0, 0, 0], ["Pt", "1c", 0.5, 0.5, 0], ["Pt", "2e", 0, 0.5, 0.5], ["Pt", "2h", 0.5, 0.5, 0.3348], ["Pt", "4i", 0, 0.5, 0.169], ["Al", "2g", 0, 0, 0.3328]], "relaxed_in": "r²SCAN", "starting_structure": "a calculated one from the Alexandria database"}, "ground_state": {"method": "r²SCAN", "program": "our DFT code", "energy_above_hull_meV_per_atom": 18, "magnetic_order": "ferromagnetic", "kind_of_order_is_decided_in_this_method": false}, "notes_on_the_results": {"notes": ["Within 1.5 eV of the Fermi level the density of states, per eV and atom and averaged over about 0.1 eV, is highest (1.15) at the lower end of that range. Within 1.5 eV of the Fermi level it is lowest (0.083) at +1.00 eV.", "The remaining notes are on the crystal's structure and ground state.", "The magnetic order is undecided, since the lowest states are too close to rank with confidence."]}, "run_times": {"this_property": ["Our DFT code, r²SCAN single point with density of states (12 atoms, 243 k-points, 1,734-point k-mesh for the density of states, spin-polarised): 1.7 min on 16 vCPUs (Intel Xeon)."]}}